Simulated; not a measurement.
{"material": "amorphous HfAl₂O₅", "defect": "Zr in place of Hf", "method": "These results are calculated by density functional theory, in the hybrid HSE06 unless a key names another functional. The film is modelled by 6 periodic cells, with no surface, which were chosen from 8 for a low energy and a wide gap. First the learned potential PET-MAD-S 1.6 quenched them from the melt at about 70 K/ps, with springs to keep hot anions from pairing. r²SCAN then aged each by keeping whichever of over 100 local disturbances lowered it, and r²SCAN+rVV10 relaxed it to zero stress. Plain r²SCAN then relaxed its atoms once more. Each site is a random Hf atom of a cell. The film only relaxes about the defect, and isn't melted or annealed with it, so an impurity that was there during growth may be bonded otherwise. Our plane-wave PAW DFT code relaxed each charge at fixed volume and spin, first in r²SCAN (500 eV) from distorted starts and from the neighbouring charges' structures, and then in HSE06 (450 eV) from the best of those, at the k-point (¼, ¼, ¼), with Γ too for the band edges. Spin–orbit coupling and zero-point motion are left out. Charged cells have Kumagai and Oba's correction, and vertical levels that of Gake et al., both in our own code, with the film's dielectric constants from perturbation theory in r²SCAN, at Γ in one to three of its cells.", "known_error": "In our tests, mostly on vacancies, H and main-group guests in oxides and nitrides, a site's thermodynamic level in HSE06 moved by 0.05 eV in VASP at the same structures (root mean square), by 0.2 in a cell four times as large, and by 0.2 with 60% more starts, which moved a mean of six sites by 0.1. Most hardly moved, and a few by 1 eV or more. Those starts moved HSE06's vertical levels by 0.4 eV, and formation energies in both HSE06 and r²SCAN by 0.2, apart from two sites in Si₃N₄. Where we compared them, HSE06's gaps of such cells lay from about 1.5 eV under measured ones (SiO₂ and AlN) to about 1 over (Nb₂O₅), so whether a level near an edge is in a real film's gap isn't settled.", "check_against_measurements": "In HSE06, eleven vertical levels in amorphous oxides were 0.9 eV from measured absorption, photoemission and detrapping energies (root mean square), which misses our bar of 0.6, though an absorption also has the attraction that these leave out. The error in a change was 1.2 eV, against 2.1 for predicting none. HSE06's thermodynamic levels in two silicate glasses failed against redox potentials in melts: under 80% of pairs were in order, and changes were worse than predicting none. A melt compensates each charge and these cells don't, and the errors follow the defect's charge, by about 1 eV for each unit.", "definitions": "A level is the Fermi level at which two relaxed charges are equal in energy, whatever barrier lies between them. A vertical level keeps the atoms of its first charge, and has no attraction between electron and hole. Each method's edges are its own highest filled and lowest empty levels of the same cell with nothing added. They can be tail states, and they and the film's own traps can lie on the miscoordinated atoms that a fast quench leaves. U is the level at which a charge gains an electron less that at which it loses one. It is given only at sites where every carrier is on or beside the defect, and the spin on the Zr changes in both steps with no bond between anions made or broken, so its mean needn't be the difference of the mean levels. A carrier counts as spread if under about half of it lies in a sphere of 15 atoms' volume. So small a cell can't hold a shallow, hydrogen-like state. A state with no unpaired electron is spin-restricted. Each method has its own state of each charge, which is the lowest that it found, except that one with a spread carrier has to be 0.7 eV lower to count, and one with a carrier trapped elsewhere 0.5 eV. Charges that weren't tried can be lower, as the film itself can trap further carriers. A bond is any contact within 0.45 Å of the covalent radii's sum that no third atom bridges at over 80°. Formation energies have the Fermi level at the method's own valence edge, and exchange atoms with ω-Zr and hcp Hf. They leave out what the glass itself gained, where undoing the defect shows a gain. If the Zr held all the change, its formal valence would be the charge plus 4. An atom's spin or share is that in its Voronoi cell.", "charges_tried": ["+1", "0", "−1"], "site": "1 of 6", "place_angstrom": [0.49, 6.99, 10.68], "bonds_of_the_Hf_that_was_there_in_r2scan": "O at 2.04, O at 2.08, O at 2.10, O at 2.13, O at 2.14, O at 2.20, O at 2.69, O at 2.80 Å", "the_host_cells_atoms_by_number_of_bonds_in_r2scan": {"Al": {"4": 7, "5": 19, "6": 2}, "Hf": {"5": 1, "6": 4, "7": 8, "8": 1}, "O": {"2": 2, "3": 48, "4": 20}}, "structure_before_relaxing_made_from_the_r2scan_host": {"lattice_angstrom": [[10.701, 0.429, -0.087], [0.432, 10.55, 0.058], [-0.091, 0.06, 11.03]], "positions_angstrom": {"Al1": [8.18, 1.33, 3.96], "Al2": [1.84, 8.14, 5.42], "Al3": [6.03, 7.65, 1.26], "Al4": [7.5, 6.1, 3.25], "Al5": [4.05, 1.26, 1.24], "Al6": [1.04, 1.0, 4.58], "Al7": [5.02, 3.07, 10.17], "Al8": [5.67, 1.06, 7.17], "Al9": [3.54, 5.79, 11.49], "Al10": [9.41, 4.62, 0.32], "Al11": [4.93, 4.91, 3.36], "Al12": [7.87, 7.43, 9.69], "Al13": [9.04, 1.75, 6.68], "Al14": [6.92, 3.25, 7.72], "Al15": [5.75, 8.58, 8.24], "Al16": [3.57, 0.97, 8.9], "Al17": [7.53, 7.32, 6.59], "Al18": [1.52, 2.68, 6.97], "Al19": [4.56, 9.72, 5.93], "Al20": [3.55, 9.8, 3.42], "Al21": [8.38, 9.15, 2.15], "Al22": [6.75, 5.09, 10.49], "Al23": [5.56, 7.41, 4.66], "Al24": [1.27, 4.99, 5.55], "Al25": [7.17, 3.0, 2.05], "Al26": [10.53, 2.21, 2.16], "Al27": [9.54, 9.46, 4.95], "Al28": [5.02, 1.67, 4.08], "Hf29": [1.59, 10.29, 7.63], "Hf30": [3.28, 8.94, -0.15], "Hf31": [6.68, 10.73, 10.71], "Hf32": [8.6, 4.65, 5.59], "Hf33": [10.26, 10.85, 10.45], "Hf34": [10.01, 4.77, 8.39], "Hf35": [0.98, 8.99, 2.26], "Hf36": [10.34, 6.63, 2.71], "Hf37": [1.98, 3.88, 2.41], "Hf38": [4.54, 4.37, 6.23], "Hf39": [2.85, 7.07, 8.22], "Hf40": [10.35, 7.93, 7.48], "Hf41": [1.39, 2.87, 10.62], "O42": [7.77, 4.12, 0.75], "O43": [2.21, -0.12, 9.38], "O44": [5.91, 6.91, 2.87], "O45": [2.28, 8.47, 3.8], "O46": [3.92, 5.57, 7.66], "O47": [8.78, 2.19, 2.43], "O48": [4.36, 7.45, 0.81], "O49": [1.09, 3.23, 8.57], "O50": [11.25, 6.41, 8.71], "O51": [6.91, 9.18, 9.52], "O52": [6.84, 9.27, 1.28], "O53": [7.34, 1.5, 7.35], "O54": [7.25, 6.62, 4.98], "O55": [9.96, 6.26, 0.68], "O56": [0.4, 1.39, 6.24], "O57": [4.9, 4.82, 10.82], "O58": [1.22, 8.4, 8.51], "O59": [2.63, 2.28, 1.32], "O60": [0.47, 9.01, 6.15], "O61": [5.11, 2.75, 7.21], "O62": [5.61, 2.14, 0.77], "O63": [2.95, 10.68, 4.95], "O64": [8.56, 2.8, 5.08], "O65": [6.7, 4.52, 6.45], "O66": [4.15, 0.7, 2.89], "O67": [4.6, 5.9, 4.83], "O68": [1.1, 2.42, 3.57], "O69": [1.18, 7.02, 1.69], "O70": [2.02, 4.62, 0.33], "O71": [8.42, 10.05, 3.61], "O72": [3.07, 8.68, 6.64], "O73": [6.48, 3.74, 9.33], "O74": [4.26, 8.16, 9.1], "O75": [5.04, 10.22, 7.71], "O76": [9.79, 9.53, 1.17], "O77": [8.03, 0.95, 10.65], "O78": [5.19, 0.65, 5.5], "O79": [3.66, 5.06, 2.17], "O80": [6.91, 6.78, 0.01], "O81": [4.58, 10.53, 11.15], "O82": [8.78, 3.42, 7.53], "O83": [1.17, 5.21, 3.82], "O84": [10.11, 3.74, 10.13], "O85": [3.32, 2.5, 9.88], "O86": [9.06, 6.25, 7.04], "O87": [5.36, 1.34, 9.22], "O88": [10.69, 4.52, 6.23], "O89": [0.11, 0.19, 3.27], "O90": [10.96, 1.52, 0.46], "O91": [6.58, 1.87, 3.36], "O92": [1.4, 6.61, 6.29], "O93": [8.47, 5.59, 9.7], "O94": [8.94, 0.54, 5.42], "O95": [8.76, 8.59, 6.32], "O96": [2.52, 6.86, 10.29], "O97": [2.85, 9.69, 1.76], "O98": [2.57, 1.3, 7.43], "O99": [10.47, 8.35, 3.78], "O100": [6.9, 7.16, 8.23], "O101": [4.43, 3.36, 4.22], "O102": [6.62, 4.52, 2.99], "O103": [9.51, 8.24, 9.44], "O104": [2.5, 3.84, 6.05], "O105": [8.4, 7.4, 2.43], "O106": [5.84, 8.25, 6.37], "O107": [10.1, 0.73, 8.36], "O108": [1.08, 8.97, 11.05], "O109": [10.76, 3.94, 1.51], "O110": [9.09, 5.32, 3.73], "O111": [4.79, 8.92, 4.29], "Zr112": [0.49, 6.99, 10.68]}}, "gap_in_hse06_ev": 5.98, "gap_in_r2scan_ev": 4.72, "levels": [{"charges": "+1/0", "above_valence_edge_in_hse06_ev": 1.16, "below_conduction_edge_in_hse06_ev": 4.82, "above_valence_edge_in_r2scan_ev": 0.4, "notes_on_hse06": ["Here a carrier lies mainly on the film's atoms beyond the defect's first neighbours at charge +1, in a trap that the film has anyway or that the defect made."]}, {"charges": "0/−1", "above_valence_edge_in_hse06_ev": 5.47, "below_conduction_edge_in_hse06_ev": 0.51, "above_valence_edge_in_r2scan_ev": 4.57}], "vertical_levels": [{"from_charge": "−1", "to_charge": "0", "above_valence_edge_in_hse06_ev": 4.05, "below_conduction_edge_in_hse06_ev": 1.93}], "states_in_hse06": [{"charge": "+1", "unpaired_electrons": 1, "carriers": "some trapped elsewhere in the film", "lowest_of_the_charges_tried_at_fermi_levels": "below 1.16 eV", "formation_energy_in_r2scan_ev": -0.27, "correction_included_in_hse06_ev": 0.05, "bonds_of_the_added_Zr": "O at 2.04, O at 2.09, O at 2.11, O at 2.13, O at 2.16, O at 2.24, O at 2.67, O at 2.79 Å", "atoms_with_most_spin": [{"atom": "O64", "spin": 0.81, "from_the_added_atom_angstrom": 7.1, "bonds": "Al at 1.86, Hf at 2.06 Å"}], "other_minima": [{"uncorrected_energy_over_this_in_hse06_ev": 0.45, "unpaired_electrons": 1}], "unpaired_electrons_tried_in_either_method": [1], "starts": {"HSE06": 3, "r²SCAN": 9}, "largest_force_ev_per_angstrom": 0.029, "relaxed_positions_of_atoms_that_moved_over_0.15_angstrom": {"Al13": [9.01, 1.49, 7.09], "Al16": [3.56, 0.92, 9.1], "Al18": [1.66, 2.62, 7.04], "O53": [7.27, 1.44, 7.48], "O56": [0.56, 1.37, 6.28], "O64": [8.82, 2.91, 4.66], "O82": [8.79, 3.33, 7.38], "O94": [8.87, 0.75, 5.5], "O98": [2.7, 1.27, 7.53]}}, {"charge": "0", "unpaired_electrons": 0, "lowest_of_the_charges_tried_at_fermi_levels": "above 1.16 eV and below 5.47 eV", "formation_energy_in_r2scan_ev": 0.13, "bonds_of_the_added_Zr": "O at 2.05, O at 2.08, O at 2.11, O at 2.13, O at 2.15, O at 2.21, O at 2.68, O at 2.81 Å", "unpaired_electrons_tried_in_either_method": [0], "starts": {"HSE06": 2, "r²SCAN": 9}, "largest_force_ev_per_angstrom": 0.026}, {"charge": "−1", "unpaired_electrons": 1, "carriers": "on or beside the defect", "lowest_of_the_charges_tried_at_fermi_levels": "above 5.47 eV", "formation_energy_in_r2scan_ev": 4.7, "correction_included_in_hse06_ev": 0.23, "bonds_of_the_added_Zr": "O at 2.12, O at 2.13, O at 2.19, O at 2.22, O at 2.23, O at 2.28, O at 2.51, O at 2.71 Å", "atoms_with_most_spin": [{"atom": "Zr112", "spin": 0.48}, {"atom": "Hf33", "spin": 0.19, "from_the_added_atom_angstrom": 3.2, "bonds": "O at 1.93, O at 2.04, O at 2.11, O at 2.15, O at 2.28 Å"}], "other_minima": [{"uncorrected_energy_over_this_in_hse06_ev": -0.27, "unpaired_electrons": 1, "carriers": "some trapped elsewhere in the film"}], "unpaired_electrons_tried_in_either_method": [1], "starts": {"HSE06": 2, "r²SCAN": 7}, "largest_force_ev_per_angstrom": 0.014, "relaxed_positions_of_atoms_that_moved_over_0.15_angstrom": {"Hf39": [2.71, 7.02, 8.26], "O103": [9.31, 8.18, 9.22], "O108": [1.23, 9.11, 11.16], "Zr112": [0.34, 7.27, 10.65]}}]}